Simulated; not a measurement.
{"formula": "Y6Pt2In", "space_group": "Immm", "property": "Bader charges", "method": {"name": "r²SCAN, with Bader's analysis of the density", "program": "our DFT code", "known_error": "In our tests on over 100 crystals, our DFT code's and VASP's mean charges of an element differed by 0.01 e in the median, and by about 0.3 e at most, in perchlorates, where our DFT code's match a calculation with all the electrons."}, "notes": ["Sites are numbered by element in the order of the structure's list, and are given only where an element's atoms differ by 0.05 e or more.", "A Bader charge is not an oxidation state: in a salt it's usually smaller, and in an alloy it also counts how the atoms share the space.", "Our own script averages the atoms' charges, and gives any maximum of the density on a bond between two like atoms of a non-metal or metalloid to those atoms.", "Electrons between the atoms, as in an electride, count as an atom's unless the density has a maximum there.", "The values leave out spin–orbit coupling."], "structure": {"cell": {"a": 9.469, "b": 9.792, "c": 10.465}, "sites": [["Y", "8l", 0, 0.2988, 0.2341], ["Y", "8m", 0.1963, 0, 0.1688], ["Y", "8n", 0.2933, 0.3187, 0], ["Pt", "4g", 0, 0.1603, 0], ["Pt", "4i", 0, 0, 0.364], ["In", "2b", 0, 0.5, 0.5], ["In", "2d", 0.5, 0, 0.5]], "relaxed_in": "r²SCAN", "starting_structure": "a calculated one from the Alexandria database"}, "values": {"mean_charges_e": {"Y": 1.23, "Pt": -2.54, "In": -2.31}, "charges_of_unlike_sites_e": {"Y1": 0.9, "Y2": 1.36, "Y3": 1.43, "Pt1": -2.48, "Pt2": -2.59, "In1": -2.63, "In2": -1.98}, "mean_basin_volumes_Å3": {"Y": 21.4, "Pt": 34.5, "In": 45.3}}, "ground_state": {"method": "r²SCAN", "program": "our DFT code", "energy_above_hull_meV_per_atom": 22, "magnetic_order": "none"}, "run_times": {"this_property": ["Our DFT code, r²SCAN single point with Bader charges (18 atoms, 192 k-points): 38 s on 16 vCPUs (Intel Xeon)."]}}